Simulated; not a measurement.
{"material": "amorphous SiO₂/largely crystalline HfO₂ with an oxide layer of 50% Ba and 50% In", "family": "dipole layers between amorphous silica and largely crystalline hafnia", "design": {"dopant": "In", "codopant": "Ba", "share": 50}, "added_cations_1e14_per_cm2": {"Ba": 3.63, "In": 3.63}, "method": "Learned potentials made this structure. NEP89 quenched the two films, and PET-MAD relaxed them, and then, with every mass set to 25 u, melted the middle of the stack at 5000 K, held it at 3200 K for 4.5 ps, cooled it to 1400 K in 9 ps and then to 100 K, and relaxed it. r²SCAN at 500 eV (PAW, Γ point, dipole correction) then relaxed it for up to 12 steps, towards 0.12 eV/Å. Atoms tagged 0 stayed where the potentials put them, and those tagged 2 moved as one body. The undoped stacks' and crystalline oxides' values were calculated beforehand in the DFT code, with the same PAW files. A threshold shift is the vacuum step of a blank, which is the same stack with a layer of HfO₂, less this stack's.", "check_against_measurements": "This method missed its check: for six elements, differences between mean shifts were 0.32 V off, where 0.25 was allowed and predicting no change gives 0.44. That supports a large change's direction, and not its size. The other quantities are unchecked. No measured shift was compared for Ba. No measured shift was compared for In.", "limits": "There is no silicon channel, gate metal or fixed charge, and the layer was put at the interface by hand. The potentials have no explicit long-range electrostatics. PET-MAD's energies favour large dipoles more than r²SCAN's do, so it probably exaggerates differences between layers. The slab's free faces can set its gap. The melt's height is fixed by an assumed volume for each oxide, which the added thickness mostly repeats.", "note": "This is one small glass. Its step scatters from glass to glass by 0.6 to 1.2 V, depending on the layer, so only the mean of many is a prediction. A state's shares are as the DFT code divides it among the atoms, and another division would give other shares.", "zero_of_the_shifts": "The blank only adds HfO₂ to HfO₂, which should shift nothing, yet its vacuum step lies 0.26 ± 0.05 V from that of the stack with no layer, for an unknown cause. So the zero of these shifts is unsure by about that much, and those from the blank were mostly more negative than the measured ones.", "threshold_shift_of_all_cells_V": {"mean": -0.942, "standard_error": 0.076, "cells": 127, "mean_from_the_stack_with_no_layer": -0.672}, "r2SCAN": {"vacuum_step_hafnia_less_silica_eV": 0.34, "slab_gap_eV": 2.778, "highest_filled_state_shares": {"Si": 0.0, "O": 0.95, "Hf": 0.05, "Ba": 0.0, "In": 0.0}, "lowest_empty_state_shares": {"Si": 0.06, "O": 0.56, "Hf": 0.01, "Ba": 0.03, "In": 0.33}, "threshold_shift_V": -1.759, "largest_force_left_eV_per_angstrom": 0.047, "dopants": {"Ba": {"effective_coordination_number": 6.76, "oxygen_bond_angstrom": 2.787, "share_of_its_oxygens_on_Si": 0.77, "share_of_its_oxygens_on_Hf": 0.36}, "In": {"effective_coordination_number": 4.67, "oxygen_bond_angstrom": 2.109, "share_of_its_oxygens_on_Si": 0.61, "share_of_its_oxygens_on_Hf": 0.5}}, "Si_O_Si_bridges": 39, "oxygens_on_one_Si": 18, "O_O_bonds": 0}, "structure_from_the_learned_potentials": {"cell_angstrom": [10.5, 10.5, 29.0], "elements": "Si O O Si Si Si Si O O Si Si O Si O O O O O O Si O O Si O O O O Si O Si O Si O O O O O O Si O O O Si O Si O Si Si O Si O Si Si O O Si O O O O O O O Si O Si O O O O O O O O O Hf Hf Hf O O O Hf O Hf O Hf O Hf Hf Hf O O O Hf O O Hf Hf O O Hf Hf O O O Hf O O Hf O O Hf O O O O O Hf Hf O O Hf O O Hf O O Hf Hf O O O O O O O O O O O Hf O O O O Ba O O In O O O Ba In O In O In Ba O O Ba", "tags": "000110000011010101110110011001011111011101001111100011011110010010101010121212222212222122112112112121211122111211212122112212222111211211211122111111111111111111", "positions_angstrom": [[0.76, 0.581, 5.749], [4.452, 4.374, 7.915], [8.65, 3.185, 6.638], [5.432, 5.158, 15.399], [9.311, 5.872, 9.573], [4.683, 7.5, 6.448], [5.706, 1.906, 5.841], [0.191, 9.733, 6.456], [2.17, 0.05, 5.096], [8.631, 1.666, 6.049], [7.016, 7.656, 14.967], [6.202, 2.283, 12.523], [9.533, 9.768, 7.598], [7.984, 9.43, 11.193], [4.379, 6.017, 5.836], [4.38, 7.727, 10.667], [1.183, 1.844, 6.674], [9.956, 9.968, 9.151], [10.258, 3.284, 11.999], [6.992, 3.343, 13.471], [5.341, 3.475, 5.577], [4.836, 9.844, 9.34], [9.478, 4.664, 12.386], [3.704, 10.429, 7.351], [3.813, 7.754, 7.804], [5.589, 1.061, 14.808], [0.135, 6.818, 9.238], [9.352, 4.511, 7.242], [2.787, 3.875, 5.938], [2.723, 9.668, 16.561], [4.206, 8.718, 5.458], [7.247, 9.606, 12.642], [9.932, 0.629, 11.407], [7.0, 8.228, 13.412], [8.265, 10.434, 13.69], [2.813, 0.071, 15.22], [7.197, 1.58, 5.299], [2.691, 7.08, 14.201], [3.598, 3.532, 9.094], [10.261, 5.289, 13.63], [8.646, 0.603, 7.291], [3.343, 3.969, 10.585], [1.56, 3.396, 6.886], [2.054, 3.38, 8.431], [3.834, 8.456, 9.332], [3.855, 5.047, 15.671], [1.053, 7.625, 10.339], [2.429, 0.486, 13.715], [2.182, 8.624, 9.618], [7.62, 7.162, 7.597], [9.89, 1.242, 5.056], [4.726, 0.668, 8.382], [5.282, 1.137, 13.245], [1.133, 1.456, 13.675], [8.622, 8.436, 7.594], [9.51, 9.764, 10.717], [7.858, 6.623, 9.18], [3.999, 1.875, 9.242], [8.124, 2.572, 14.421], [9.582, 4.357, 8.838], [0.354, 4.46, 6.606], [10.464, 8.543, 11.193], [4.675, 0.869, 5.122], [4.265, 4.461, 6.291], [5.772, 10.278, 12.464], [3.661, 10.243, 5.726], [3.668, 1.397, 13.051], [8.454, 5.859, 7.013], [1.754, 6.761, 11.501], [5.608, 1.663, 7.458], [9.39, 5.709, 11.154], [6.298, 7.531, 6.71], [2.413, 8.706, 19.863], [6.602, 1.57, 23.942], [3.923, 8.6, 16.789], [5.164, 1.569, 22.416], [6.265, 1.694, 18.688], [10.42, 5.064, 22.412], [6.276, 10.318, 22.129], [9.047, 5.063, 23.88], [3.75, 6.824, 21.937], [10.414, 1.568, 22.413], [2.485, 0.161, 17.848], [5.162, 8.57, 22.422], [3.748, 10.322, 21.934], [7.75, 10.317, 23.514], [9.009, 3.309, 21.929], [3.51, 6.842, 19.829], [7.752, 6.817, 23.514], [7.753, 3.314, 23.512], [5.217, 10.391, 18.37], [10.231, 4.958, 20.261], [3.791, 8.574, 23.894], [0.991, 5.038, 18.56], [7.574, 8.884, 19.382], [9.002, 6.819, 21.93], [3.667, 10.316, 19.76], [8.859, 10.374, 19.745], [1.35, 8.569, 23.941], [10.007, 6.686, 18.336], [2.5, 6.819, 23.519], [8.848, 3.388, 19.829], [6.285, 3.317, 22.121], [10.214, 1.647, 20.26], [10.17, 3.295, 18.215], [3.528, 3.314, 19.82], [1.036, 3.316, 22.121], [6.608, 5.065, 23.942], [0.985, 1.628, 18.651], [10.327, 10.401, 18.326], [4.718, 6.617, 18.162], [2.501, 3.316, 23.515], [7.681, 5.146, 20.087], [4.928, 8.475, 20.131], [1.029, 6.818, 22.128], [4.935, 3.266, 18.392], [1.027, 10.32, 22.128], [8.62, 6.961, 19.74], [2.497, 10.32, 23.518], [9.043, 8.569, 23.884], [2.158, 6.772, 18.28], [5.877, 8.394, 18.122], [3.792, 1.569, 23.89], [3.758, 3.315, 21.933], [6.193, 5.019, 18.628], [6.277, 6.82, 22.131], [1.356, 5.066, 23.941], [10.414, 8.569, 22.414], [5.168, 5.066, 22.417], [4.917, 1.562, 20.32], [7.672, 1.522, 20.109], [9.994, 8.587, 20.295], [8.999, 10.319, 21.927], [4.909, 5.088, 20.292], [7.466, 3.383, 18.353], [6.603, 8.568, 23.944], [2.41, 1.48, 20.046], [7.694, 0.742, 17.554], [1.35, 1.572, 23.943], [8.441, 7.022, 15.201], [2.791, 6.666, 16.27], [2.41, 5.068, 20.057], [3.796, 5.068, 23.886], [9.042, 1.564, 23.887], [5.7, 6.701, 14.937], [1.561, 1.694, 10.554], [2.148, 3.302, 18.273], [2.257, 9.714, 12.734], [7.286, 0.354, 15.65], [5.787, 4.156, 14.161], [1.436, 8.628, 16.415], [7.884, 4.372, 12.621], [9.059, 4.75, 16.115], [3.295, 7.93, 12.411], [6.712, 8.828, 16.1], [9.606, 1.629, 13.177], [6.422, 4.81, 16.572], [0.764, 8.464, 18.516], [0.057, 7.832, 14.015], [7.206, 6.793, 18.235], [1.191, 5.498, 16.401], [2.374, 4.542, 13.157]]}, "structure_after_r2SCAN": {"cell_angstrom": [10.5, 10.5, 29.0], "elements": "Si O O Si Si Si Si O O Si Si O Si O O O O O O Si O O Si O O O O Si O Si O Si O O O O O O Si O O O Si O Si O Si Si O Si O Si Si O O Si O O O O O O O Si O Si O O O O O O O O O Hf Hf Hf O O O Hf O Hf O Hf O Hf Hf Hf O O O Hf O O Hf Hf O O Hf Hf O O O Hf O O Hf O O Hf O O O O O Hf Hf O O Hf O O Hf O O Hf Hf O O O O O O O O O O O Hf O O O O Ba O O In O O O Ba In O In O In Ba O O Ba", "tags": "000110000011010101110110011001011111011101001111100011011110010010101010121212222212222122112112112121211122111211212122112212222111211211211122111111111111111111", "positions_angstrom": [[0.76, 0.581, 5.749], [4.452, 4.374, 7.915], [8.65, 3.185, 6.638], [5.642, 5.018, 15.181], [9.351, 5.879, 9.567], [4.683, 7.5, 6.448], [5.706, 1.906, 5.841], [0.191, 9.733, 6.456], [2.17, 0.05, 5.096], [8.631, 1.666, 6.049], [7.208, 7.518, 14.737], [6.41, 2.112, 12.34], [9.533, 9.768, 7.598], [8.04, 9.407, 11.004], [4.379, 6.017, 5.836], [4.483, 7.654, 10.564], [1.183, 1.844, 6.674], [10.059, 9.944, 9.1], [10.359, 3.183, 11.854], [7.136, 3.19, 13.327], [5.341, 3.475, 5.577], [4.864, 9.846, 9.324], [9.63, 4.566, 12.296], [3.704, 10.429, 7.351], [3.813, 7.754, 7.804], [5.72, 1.02, 14.655], [0.184, 6.806, 9.206], [9.352, 4.511, 7.242], [2.787, 3.875, 5.938], [2.967, 9.604, 16.35], [4.206, 8.718, 5.458], [7.366, 9.486, 12.488], [10.016, 0.576, 11.337], [7.208, 8.056, 13.172], [8.38, 10.318, 13.523], [3.045, 0.038, 15.034], [7.197, 1.58, 5.299], [2.938, 6.975, 14.088], [3.601, 3.538, 9.093], [10.463, 5.128, 13.534], [8.646, 0.603, 7.291], [3.384, 3.965, 10.585], [1.56, 3.396, 6.886], [2.054, 3.38, 8.431], [3.872, 8.451, 9.316], [4.082, 4.91, 15.517], [1.121, 7.596, 10.316], [2.598, 0.414, 13.547], [2.234, 8.629, 9.61], [7.62, 7.162, 7.597], [9.89, 1.242, 5.056], [4.726, 0.668, 8.382], [5.426, 1.03, 13.09], [1.3, 1.389, 13.526], [8.622, 8.436, 7.594], [9.592, 9.72, 10.649], [7.892, 6.627, 9.177], [4.004, 1.88, 9.221], [8.243, 2.428, 14.315], [9.582, 4.357, 8.838], [0.354, 4.46, 6.606], [10.519, 8.498, 11.16], [4.675, 0.869, 5.122], [4.265, 4.461, 6.291], [5.859, 10.11, 12.391], [3.661, 10.243, 5.726], [3.823, 1.324, 12.849], [8.454, 5.859, 7.013], [1.843, 6.737, 11.455], [5.608, 1.663, 7.458], [9.477, 5.692, 11.139], [6.298, 7.531, 6.71], [2.696, 8.645, 19.613], [6.886, 1.497, 23.677], [4.176, 8.55, 16.555], [5.448, 1.496, 22.152], [6.539, 1.617, 18.444], [10.704, 4.991, 22.147], [6.56, 10.245, 21.865], [9.331, 4.99, 23.616], [4.034, 6.751, 21.672], [10.698, 1.496, 22.149], [2.758, 0.102, 17.627], [5.446, 8.497, 22.157], [4.032, 10.249, 21.669], [8.033, 10.244, 23.25], [9.292, 3.236, 21.664], [3.772, 6.762, 19.586], [8.036, 6.744, 23.25], [8.037, 3.241, 23.248], [5.488, 10.32, 18.117], [10.505, 4.881, 19.998], [4.075, 8.501, 23.629], [1.26, 4.944, 18.32], [7.849, 8.81, 19.117], [9.286, 6.746, 21.665], [3.934, 10.254, 19.514], [9.124, 10.302, 19.488], [1.634, 8.496, 23.677], [10.23, 6.589, 18.061], [2.783, 6.746, 23.254], [9.123, 3.306, 19.578], [6.569, 3.244, 21.856], [10.484, 1.569, 19.998], [10.446, 3.21, 17.96], [3.805, 3.232, 19.562], [1.32, 3.244, 21.856], [6.892, 4.992, 23.677], [1.26, 1.55, 18.412], [10.598, 10.335, 18.062], [4.908, 6.51, 17.836], [2.785, 3.244, 23.251], [7.954, 5.062, 19.815], [5.209, 8.373, 19.845], [1.312, 6.746, 21.864], [5.207, 3.184, 18.128], [1.31, 10.247, 21.863], [8.876, 6.883, 19.48], [2.781, 10.247, 23.253], [9.327, 8.496, 23.62], [2.371, 6.72, 18.087], [6.12, 8.317, 17.884], [4.076, 1.496, 23.626], [4.042, 3.242, 21.668], [6.458, 4.929, 18.372], [6.561, 6.747, 21.866], [1.64, 4.993, 23.677], [10.697, 8.496, 22.149], [5.452, 4.993, 22.153], [5.193, 1.496, 20.054], [7.942, 1.445, 19.859], [10.259, 8.51, 20.028], [9.283, 10.246, 21.663], [5.186, 5.028, 20.017], [7.741, 3.299, 18.101], [6.887, 8.495, 23.68], [2.682, 1.41, 19.809], [7.965, 0.642, 17.318], [1.634, 1.499, 23.678], [8.625, 6.882, 15.005], [3.128, 6.59, 16.138], [2.688, 4.984, 19.799], [4.08, 4.995, 23.622], [9.326, 1.491, 23.622], [5.888, 6.56, 14.697], [1.662, 1.625, 10.563], [2.429, 3.216, 18.023], [2.401, 9.628, 12.598], [7.421, 0.261, 15.453], [5.881, 3.983, 13.945], [1.687, 8.57, 16.201], [8.044, 4.261, 12.558], [9.297, 4.63, 15.942], [3.464, 7.835, 12.325], [6.897, 8.714, 15.837], [9.745, 1.554, 13.095], [6.691, 4.697, 16.307], [1.011, 8.391, 18.285], [0.283, 7.691, 13.938], [7.421, 6.719, 17.999], [1.494, 5.422, 16.175], [2.555, 4.398, 13.239]]}, "run_times": ["melt and quench of 2 cells with the learned potential PET-MAD, 64 runs (162 atoms): 2,210 to 11,181 s each on 4 vCPUs (AMD EPYC, Intel Xeon).", "r²SCAN relaxation, 127 runs (162 atoms): 112 to 1,257 s each on 16 vCPUs (AMD EPYC, Intel Xeon).", "HSE06 single point, 4 runs (162 atoms): 539 to 985 s each on 16 vCPUs (AMD EPYC, Intel Xeon)."]}